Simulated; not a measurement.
{"formula": "MgS", "space_group": "R3m", "property": "second-order optical susceptibility", "method": {"name": "r²SCAN perturbation theory to third order, for the electrons at low frequency with the ions held", "program": "The DFT code for the response for the crystal's structure, with our own scripts for the figures over directions", "known_error": "In our tests on 17 crystals with gaps over 1.5 eV in r²SCAN, a main entry was typically 15% from the one measured with infrared light and at worst 3 times it, in NaNO₂, and small entries were far rougher."}, "notes": ["The response has local fields but no excitons, and keeps r²SCAN's own gap, which is about 4.1 eV on its k-mesh, though a mesh can miss the band edges.", "d is half of χ⁽²⁾, in Voigt's notation with x along a and z along c. Symmetry, and Kleinman's at low frequency, gives the entries that aren't listed, and all change sign in the inverted crystal.", "A powder's d is Kurtz and Perry's root mean square over orientations, which ignores phase matching. The largest d is a size, without its sign.", "Miller's ratio is the powder's d over the cube of the mean linear susceptibility.", "The remaining notes are on the crystal's structure and ground state.", "The gap in r²SCAN is typically 20 to 30% too narrow, by our tests."], "values": {"powder_d_pm_per_V": 0.83, "largest_d_with_pump_and_harmonic_polarised_alike_pm_per_V": 1.2, "light_polarised_for_that_d": "at θ = 65° from z and φ = −30° from x", "d_pm_per_V": {"d31": 0.75, "d33": -0.7, "d22": 0.64}, "refractive_indices_for_light_polarised": {"across c": 1.936, "along c": 1.947}, "miller_ratio_pm_per_V": 0.039}, "measured": ["Measured on MgS (B1, Fm-3m): refractive index 2.271 (at 589 nm).", "Measured on MgS (Fm-3m): refractive index 2.271 (at 589 nm, 298 K).", "Measured on MgS (Fm-3m): refractive index 2.268 (at 589 nm, 298 K)."], "structure": {"cell": {"a": 4.015, "c": 39.012}, "sites": [["Mg", "3a", 0, 0, 0], ["Mg", "3a", 0, 0, 0.1662], ["Mg", "3a", 0, 0, 0.4164], ["Mg", "3a", 0, 0, 0.5831], ["S", "3a", 0, 0, 0.1033], ["S", "3a", 0, 0, 0.3536], ["S", "3a", 0, 0, 0.5201], ["S", "3a", 0, 0, 0.937]], "relaxed_in": "r²SCAN", "starting_structure": "a calculated one from the Alexandria database"}, "ground_state": {"method": "r²SCAN", "program": "dft", "energy_above_hull_meV_per_atom": 27, "magnetic_order": "none"}, "notes_on_the_results": {"notes": ["The structure was relaxed with older ones.", "The remaining notes are on the crystal's structure and ground state.", "The crystal lies 27 meV per atom above another structure of this formula, a measured one (COD 9008672) in space group Fm-3m."]}, "run_times": {"this_property": ["r²SCAN DFPT Raman tensors and χ⁽²⁾ with their ground state (8 atoms, 16 k-points, further k-points of its own for the field's response): 40 s on 16 vCPUs (Intel Xeon)."]}}